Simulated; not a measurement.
{"formula": "MgZrCoPt", "space_group": "F-43m", "property": "plasma frequency and Fermi velocity", "method": {"name": "r²SCAN", "program": "The DFT code and BoltzTraP2 26.3.1", "known_error": "In our tests on 28 metals, its plasma frequencies missed the measured ones by 13% in the median and were mostly too high, most of all in the magnets Fe and FeSn, at 1.7 and 2.6 times the measured."}, "notes": ["BoltzTraP2 interpolated the bands from 165 irreducible k-points. The sums over the Fermi surface are at 300 K, without spin–orbit coupling. The plasma frequency is Drude's, unscreened. All electrons are taken to have one mean free path λ, which isn't calculated. Correlations that make electrons heavier are left out.", "These are the figures of the magnetic order that is given, and can change much with that order.", "The remaining notes are on the crystal's structure and ground state.", "r²SCAN puts the magnetic metals Cr, Fe and Co too low in energy beside many of their compounds, so one that has been made can seem unstable, most of all where that element is among its competing phases.", "r²SCAN can give a metal moments that are too large, or that the real one lacks, and can choose the wrong order."], "structure": {"cell": {"a": 6.392}, "sites": [["Mg", "4a", 0, 0, 0], ["Zr", "4b", 0.5, 0.5, 0.5], ["Co", "4c", 0.25, 0.25, 0.25], ["Pt", "4d", 0.75, 0.75, 0.75]], "relaxed_in": "r²SCAN", "starting_structure": "a calculated one from the Alexandria database"}, "values": {"plasma_frequency_eV": 3.78, "rms_fermi_velocity_1e5_m_per_s": 5.08, "resistivity_times_mean_free_path_1e-16_ohm_m2": 18.3}, "ground_state": {"method": "r²SCAN", "program": "dft", "energy_above_hull_meV_per_atom": 26, "magnetic_order": "antiferromagnetic"}, "notes_on_the_results": {"notes": ["On their own k-mesh, these sums have 0.35 states per eV and atom at the Fermi level."]}, "run_times": {"this_property": ["r²SCAN single point with band energies, 3 runs (8 atoms, 640 k-points, spin-polarised): from 16 s (bands at 63 k-points) to 39 s (bands at 320 k-points) on 16 vCPUs (AMD EPYC), summing to 79 s.", "BoltzTraP2, band interpolation and Boltzmann transport, 2 runs (8 atoms, 14 bands): 7 s (165 irreducible k-points) and 8 s (63 irreducible k-points) on 4 vCPUs (AMD EPYC).", "Together these used 22 vCPU-minutes."]}}